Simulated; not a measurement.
{"formula": "MgRhGe4", "space_group": "I4/mcm", "property": "relaxed structure and formation energy", "method": {"name": "r²SCAN", "program": "dft", "known_error": "On alloys and other crystals with few anions or none in our tests, it missed measured formation enthalpies by 0.05 eV per atom and volumes by 1.5% on average. Its competing phases and elements may have used any of our builds. Put on one zero, their energies agreed within 0.13 meV per atom in nine of ten, but about one magnetic run in fifty ended in another state."}, "notes": ["A learned potential took the relaxation's first steps, and DFT finished it. No distortion of lower symmetry was looked for, except any that an order of spins or orbitals brings, so the crystal may be unstable against one.", "The hull is built from a list of measured and predicted phases of these elements, in the same method. Most of those were relaxed by a learned potential and then loosely by DFT, which in a few left the potential's cell as it was.", "In our tests the cohesive energies of 22 transition metals missed by 0.4 eV per atom on average, and a compound carries its elements' errors in proportion.", "The states at the Fermi level are averaged over about 0.1 eV.", "The formation energy is relative to hcp Mg, fcc Rh and diamond Ge.", "Our list of phases has no other structure of this formula, so none was compared."], "structure": {"cell": {"a": 6.177, "c": 11.105}, "sites": [["Mg", "4c", 0, 0, 0], ["Rh", "4a", 0, 0, 0.25], ["Ge", "16l", 0.1473, 0.6473, 0.147]], "relaxed_in": "r²SCAN", "before_relaxation": {"source": "a calculated one from the Alexandria database", "space_group": "I4/mcm", "cell": {"a": 6.266, "c": 11.049}, "sites": [["Mg", "4c", 0, 0, 0], ["Rh", "4a", 0, 0, 0.25], ["Ge", "16l", 0.1486, 0.6486, 0.1455]]}}, "values": {"formation_energy_eV_per_atom": -0.141, "energy_above_hull_meV_per_atom": 161, "cohesive_energy_eV_per_atom": 3.92, "band_gap_eV": 0.0, "states_at_fermi_level_per_eV_per_atom": 0.31, "unenhanced_sommerfeld_coefficient_mJ_per_K2_per_mol_of_atoms": 0.73, "density_g_per_cm3": 6.55, "volume_Å3_per_atom": 17.65, "magnetic_order": "none", "dimensions_of_bonding": 3, "is_polar": false, "nearest_neighbours_Å": {"Ge–Ge": 2.57, "Rh–Ge": 2.62, "Mg–Rh": 2.78}, "neighbours": {"Mg": "2 Rh at 2.78 Å and 8 Ge at 2.87 Å", "Rh": "8 Ge at 2.62 Å and 2 Mg at 2.78 Å", "Ge": "4 Ge (1 at 2.57, 1 at 2.91 and 2 at 2.92 Å), 2 Rh at 2.62 Å and 2 Mg at 2.87 Å"}, "lowest_mixture_of_other_formulas": [{"formula": "MgRhGe", "space_group": "Pnma", "share_of_atoms": 0.5, "formation_energy_eV_per_atom": -0.605, "structure_is_from": "Alexandria"}, {"formula": "Ge", "share_of_atoms": 0.5}], "energy_above_that_mixture_meV_per_atom": 161}, "notes_on_the_results": {"notes": ["No lower state came from starting with parallel or opposed spins."]}, "run_times": {"relaxation_and_ground_state": ["The learned potential PET-MAD, first guess at the structure, which DFT may not use (12 atoms): 14 s on 4 vCPUs (AMD EPYC).", "r²SCAN single point, 6 runs (12 atoms): from 7 s (144 k-points, light settings) to 16 s (432 k-points) on 4 vCPUs (AMD EPYC), summing to 68 s.", "r²SCAN single point, 4 runs (24 atoms, 72 k-points, spin-polarised, light settings): 10 to 12 s each on 16 vCPUs (AMD EPYC), summing to 43 s.", "r²SCAN relaxation, 2 runs (12 atoms): 11 s (200 k-points, 6 steps) and 11 s (432 k-points, 5 steps) on 16 vCPUs (AMD EPYC).", "r²SCAN single point with band energies (12 atoms, 200 k-points, bands at 112 k-points): 11 s on 16 vCPUs (AMD EPYC).", "Together these used 26 vCPU-minutes."]}}